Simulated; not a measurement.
{"formula": "K2FeP2O7", "space_group": "P-42_1m", "property": "vacancy", "of": {"defect": "Fe vacancy", "charge": 0}, "method": {"name": "r²SCAN+U (U = 2.5 eV on Fe) supercell, relaxed in a fixed cell", "program": "dft", "known_error": ""}, "notes": ["It is in an antiferromagnetic supercell of 96 atoms that repeats every 11.5 Å.", "With a U, the energy of elemental Fe has a shift that is fitted to measured formation enthalpies.", "In the compound the chemical potential of Fe is at most its element's, and wherever it is lower, the vacancy costs less by as much.", "Only the neutral defect was calculated, though in a crystal with a gap a charged one may cost less.", "The remaining notes are on the crystal's structure and ground state.", "In our tests on oxides, the gap in r²SCAN with a U missed measured ones by 0.5 eV on average, and was about as often too wide as too narrow.", "r²SCAN+U can choose the wrong magnetic order, or give one to a crystal that really has none."], "caution": "The crystal's structure or ground state is in some doubt; see the notes after the results.", "values": {"formation_energy_with_its_atom_put_in_its_element_eV": 3.68, "element_as": "Fe's fitted energy", "change_of_net_moment_muB": 6.0}, "structure": {"cell": {"a": 8.118, "c": 5.511}, "sites": [["K", "4e", 0.1656, 0.6656, 0.4897], ["Fe", "2a", 0, 0, 0], ["P", "4e", 0.3665, 0.8665, 0.0389], ["O", "2c", 0, 0.5, 0.863], ["O", "4e", 0.3643, 0.8643, 0.7675], ["O", "8f", 0.0763, 0.2068, 0.8385]], "relaxed_in": "r²SCAN+U (U = 2.5 eV on Fe)", "starting_structure": "a measured one from the Crystallography Open Database"}, "ground_state": {"method": "r²SCAN+U", "program": "dft", "energy_above_hull_meV_per_atom": 0, "magnetic_order": "antiferromagnetic"}, "notes_on_the_results": {"notes": ["Relaxing moves the nearest atoms: 4 O by 0.27 Å outwards. The distances that shorten by 0.4 Å or more, to under 3.6 Å, are 4 O–O from 4.17 to 3.58 Å.", "The crystal's gap in r²SCAN+U is 3.40 eV, and the vacancy leaves 2.0 empty states in it, about 0.7 eV above the valence band, and 6.0 empty states in it, about 1.1 eV above the valence band, and 2.0 empty states in it, about 1.7 eV above the valence band, and 1.0 empty states in it, about 3.1 eV above the valence band.", "If Fe's charge in the crystal is +2, as was assumed, its vacancy leaves two holes. A U can hold them on single atoms, so relaxations were started with them on chosen atoms, and with none chosen. In the lowest, they go mainly to 2 Fe at 5.7 Å from the empty site. The moment within those atoms' spheres is 3.8 μB, against 3.4 in the crystal. Every start ended in that state. No start put a lone hole on a single anion. Other placements may be lower.", "A learned potential (PET-OMat) gave DFT its first guess. It also pushed the atoms around this vacancy to look for other minima, and the lowest that it reached in that way led DFT to the same energy as another starting structure. Three further starting structures for DFT had a new bond between two of the vacancy's anions, or one anion moved into the empty site. Those gave no clearly lower form.", "The remaining notes are on the crystal's structure and ground state.", "Learned potentials relaxed some other structures of this formula and put them higher, and DFT didn't calculate them, so one may still be lower."]}, "run_times": {"this_property": ["The learned potential PET-OMat, relaxations of a supercell with a vacancy (95 atoms, 1 defect position): 5.3 min on 16 vCPUs (AMD EPYC).", "r²SCAN+U relaxation in a fixed cell, 16 runs (9 k-points, spin-polarised): from 1.8 min (96 atoms, 7 steps) to 12 min (95 atoms, 23 steps) on 16 vCPUs, summing to 2.0 h.", "r²SCAN+U single point (24 atoms, 36 k-points, spin-polarised): 28 s on 4 vCPUs (Intel Xeon).", "r²SCAN+U single point (95 atoms, 16 k-points, spin-polarised): 62 s on 16 vCPUs (AMD EPYC).", "r²SCAN+U single point (24 atoms, 64 k-points, spin-polarised): 17 s on 16 vCPUs (AMD EPYC).", "Together these used 34 vCPU-hours.", "Its runs, timed or not, include those on the perfect crystal, but not any shared ones behind its element's energy."]}}